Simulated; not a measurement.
{"formula": "BaAgSF", "space_group": "P4/nmm", "property": "point defect", "of": {"defect": "O on F's site"}, "method": {"name": "HSE06 supercell at one k-point, with the atoms held where r²SCAN left them after a search in PBEsol, and corrected for its size", "program": "VASP 6.6.1, with our DFT code for the band gap and the permittivities, and pydefect 0.10.1 for the correction", "known_error": "Only two deep acceptors' levels were checked, which were 0.06 and 0.13 eV deeper than measured; it binds localised holes less deeply than our study in r²SCAN, by up to 2 eV in the widest gaps."}, "notes": ["Charges from +1 to −1 were calculated, in a supercell of 48 atoms whose images lie 9.5 Å apart. There, at one mean-value k-point, away from Γ, VASP relaxed seven defect structures with PBEsol, and then, with r²SCAN, the best at each charge that the defect held. A relaxation stops, often at its first step in the second functional, once it is predicted to gain under 4 meV more in the first or 8 meV in the second, and that gain is counted. One that runs out of steps may have up to 50 meV left. The size correction (after Kumagai and Oba) uses a static permittivity of 12.3 to 17.7 by axis.", "Only the nearest neighbours are listed, so longer bonds may be left out.", "The remaining notes are on the crystal's structure and ground state.", "r²SCAN puts Cu's and Ag's filled d levels too high, so such a compound's gap is typically 0.6 to 1.1 eV too narrow, and can close."], "caution": "Some of these results are doubtful; see the notes after them.", "values": {"host_band_gap_eV": 2.52, "stable_charges": [0, -1], "further_charges_may_be_stable": true, "transition_levels": [{"charges": "0/-1", "above_valence_band_eV": 0.07, "below_conduction_band_eV": 2.45, "kind": "shallow acceptor"}]}, "structure": {"origin_choice": 2, "cell": {"a": 4.245, "c": 9.37}, "sites": [["Ag", "2a", 0.75, 0.25, 0], ["Ba", "2c", 0.25, 0.25, 0.3339], ["S", "2c", 0.25, 0.25, 0.8239], ["F", "2b", 0.75, 0.25, 0.5]], "relaxed_in": "r²SCAN", "starting_structure": "a calculated one from the Materials Project"}, "ground_state": {"method": "r²SCAN", "program": "our DFT code", "energy_above_hull_meV_per_atom": 0, "magnetic_order": "none"}, "notes_on_the_results": {"notes": ["VASP then ran HSE06 on two of the defect's structures and on the perfect cell, with the atoms held. Those are the states that were stable in r²SCAN or might become so, and the hybrid hasn't tested any other charge. The valence-band top is the perfect cell's highest level, moved by r²SCAN's step from its k-point to the true top, and the gap of 2.5 eV is HSE06's by our DFT code.", "As the Fermi level rises through the gap, the defect's charge goes from 0 to −1. (0/−1) is shallow: no deeper state of its hole was found, and a hydrogen-like model with a calculated band mass of 1.3 free-electron masses binds it by roughly 0.074 eV. No positive state was found to be stable in the gap (but no starting structure put a second hole into the first one's distortion).", "Counting from the valence-band top, the study from r²SCAN's energies, in the same gap, has (0/−1) at 0.27 eV. That study's energy at a charge of 0 isn't plain r²SCAN's, whose self-interaction tends to spread a carrier. The trapped hole's energy is taken from its orbital, as calculated in the same structure without that carrier.", "At a charge of −1, it has 4 Ba at 2.52 Å and 4 F at 3.09 Å, where F had 4 Ba at 2.63 Å and 4 F at 3.00 Å.", "A shallow level's depth isn't the hybrid's own, since the model takes its mass and permittivity from the study in r²SCAN. HSE06 often makes so wide a gap too narrow, by a few tenths of an eV or, in the widest, by over 2 eV, so levels may lie further from one edge or both than is given, and one just inside the true gap may be missed."]}, "run_times": {"this_property": ["Our DFT code, r²SCAN single point (8 atoms, 64 k-points): 4 s on 4 vCPUs (Intel Xeon 6975P-C).", "Our DFT code, HSE06 single point (8 atoms, 64 k-points): 10 s on 16 vCPUs (AMD EPYC).", "Our DFT code, r²SCAN single point with band energies (8 atoms, 147 k-points, bands at 4 k-points): 12 s on 4 vCPUs (Intel Xeon Platinum 8259CL).", "Our DFT code, r²SCAN DFPT Γ-point phonons, permittivity and Born charges with their ground state (8 atoms, 100 k-points, further k-points of its own for the field's response): 27 s on 16 vCPUs (AMD EPYC).", "pydefect, finite-size charge corrections, 10 runs: 2 to 4 s each on 4 vCPUs (AMD EPYC), summing to 27 s.", "Its runs, timed or not, include those on the perfect crystal, and the semilocal search for the defect's structures."]}}